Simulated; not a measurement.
{"title": "Ge in place of In, by its depth in InN(0001)-2×2 with In adatoms", "sort": "surface segregation", "process": "epitaxy on InN from the vapour, or its doping, pretreatment or contamination", "equation": "Ge (deep) + In (shallow) → Ge (shallow) + In (deep)", "surface": "InN(0001)-2×2 with In adatoms: the face that ends in In, with one adatom over a second-layer atom (the T4 site) and one rest atom in each 2×2 unit. It is clean.", "series": [{"series": "surface segregation, as the crystal changes (dopant: Ge; its sublattice: cation sites; face: (0001)-2×2 with metal adatoms; cover: none)", "what_changes": "the crystal", "here": "InN"}, {"series": "surface segregation, as the dopant changes (its sublattice: cation sites; crystal: InN; face: (0001)-2×2 with metal adatoms; cover: none)", "what_changes": "the dopant", "here": "Ge"}, {"series": "surface segregation, as the face changes (dopant: Ge; its sublattice: cation sites; crystal: InN; cover: none)", "what_changes": "the face", "here": "(0001)-2×2 with metal adatoms"}], "method": {"slab": "The slab has 10 atomic layers, and was built at the bulk's r²SCAN+rVV10 lattice constants. Its lowest two layers are held, as is the underside's ending of H on three dangling bonds in four and BF₃ on the fourth. The top's reconstruction and cover were chosen, and weren't tested against others. The dopant was relaxed from the lattice's sites, and from those with four neighbours in the lattice also with one bond stretched. No other form, such as an interstitial, was searched for. For this record DFT relaxed all but the 45 held atoms of the slab's 144 (In₆₂B₃GeN₆₀H₉F₉), in a periodic cell of 12.25 by 12.25 Å at 120° (1.30 nm²) that is 30 Å high.", "dft": "Plane-wave PAW DFT in our DFT code, with a cutoff of 570 eV (around which the plane waves fade out), a 2×2 mesh of k-points shifted from Γ by 0.5 and 0.5 of a step, Gaussian smearing of 0.02 eV and a dipole correction. Structures were converged on r²SCAN+rVV10's own forces, to 0.03 eV/Å unless a doubt says otherwise, by our optimiser, in which a learned potential only chooses the next point. Each energy is then a single point with a search for lower electronic states, magnetic ones included. The values in HSE06-D3(BJ), rev-vdW-DF2 and RPBE are such single points on r²SCAN+rVV10's structures, and not those methods' own minima or saddles. RPBE has no dispersion term, so can put a state that dispersion binds, as it does a large adsorbed molecule, far too high.", "search": "Each slab was relaxed by DFT from the built lattice, with no search for rebuilt forms, so a lower form may exist.", "warnings": "The optimiser's points go through the program's interface for dynamics, which can warn of a trajectory's energy whenever the search jumps to an unrelated structure. A real change of electronic state at a given structure shows against its single point, and is then listed as a doubt."}, "known_errors": ["This sort of step missed our check against measurements. Against 6 measured segregation enthalpies on Si(001) and Ge(001), r²SCAN+rVV10 was off by 0.29 eV on average (53% of their mean size), and too low in 4. On the same structures the error was 0.30 eV (53%) in HSE06-D3(BJ), 0.26 eV (47%) in rev-vdW-DF2, 0.28 eV (51%) in RPBE. Of 9 differences over 0.3 eV between those cases, r²SCAN+rVV10 had the right sign in 8, and was off by 0.39 eV (72%) on average. The references are all one laboratory's, from growth that may not have reached equilibrium, and no compound was checked.", "On our structures, mostly of non-metals, VASP's single points repeated 133 of r²SCAN+rVV10's barriers to 0.008 eV on average (1% of their mean size), and 159 reaction energies to 0.012 eV (1%). A finer k-mesh moved such values by under 0.01 eV on average (under 1%), and by 0.17 eV at most.", "Segregation energies can depend more on the k-mesh than that average, where the dopant gives a carrier. A dopant can also give its carrier to the surface's own states, and its energy then needn't have levelled off by the deep reference's layer.", "Energies are electronic ones, extrapolated to no smearing, with no zero-point, thermal or entropy terms and no spin–orbit coupling. They hold for this slab and coverage, and the slab's size wasn't varied for this case."], "doubts": ["This thin slab has an unscreened field from the crystal's polarisation, which a thick film lacks. It shifts a charged dopant's energy with depth, so these values aren't a thick film's."], "values": [{"quantity": "segregation energy to an adatom's place", "definition": "The neutral slab's energy with the Ge atom there, less that with it in the fifth atomic layer, so it's negative where the shallower site is favoured. There is one Ge atom to 130 Å² of the face, so neither state is the dilute bulk's. Where a layer has several such sites, the lowest counts.", "eV": {"r²SCAN+rVV10": 0.19, "HSE06-D3(BJ)": 0.1, "rev-vdW-DF2": 0.45, "RPBE": 0.55}, "agreement": "The slab's 3 methods with dispersion agree on the sign, and span 0.35 eV, or 184% of r²SCAN+rVV10's value. RPBE, without dispersion, has the same sign as r²SCAN+rVV10."}, {"quantity": "segregation energy to the top atomic layer (a site that bears an adatom)", "definition": "As for the value before, at this site.", "eV": {"r²SCAN+rVV10": -0.15, "HSE06-D3(BJ)": -0.19, "rev-vdW-DF2": -0.15, "RPBE": -0.15}, "agreement": "The slab's 3 methods with dispersion agree on the sign, and span 0.04 eV, or 27% of r²SCAN+rVV10's value. RPBE, without dispersion, has the same sign as r²SCAN+rVV10."}, {"quantity": "segregation energy to the top atomic layer (a threefold site)", "definition": "As for the value before, at this site.", "eV": {"r²SCAN+rVV10": 0.45, "HSE06-D3(BJ)": 0.44, "rev-vdW-DF2": 0.39, "RPBE": 0.32}, "agreement": "The slab's 3 methods with dispersion agree on the sign, and span 0.06 eV, or 13% of r²SCAN+rVV10's value. RPBE, without dispersion, has the same sign as r²SCAN+rVV10."}, {"quantity": "segregation energy to the third atomic layer", "definition": "As for the value before, at this site.", "eV": {"r²SCAN+rVV10": -0.3, "HSE06-D3(BJ)": -0.38, "rev-vdW-DF2": -0.22, "RPBE": -0.18}, "agreement": "The slab's 3 methods with dispersion agree on the sign, and span 0.16 eV, or 53% of r²SCAN+rVV10's value. RPBE, without dispersion, has the same sign as r²SCAN+rVV10."}], "notes": ["In HSE06-D3(BJ) the total moment of 5 of the states doesn't fit the number of electrons, since levels are partly filled over the k-points. A state with a gap may lie lower in that method."], "states": {"about": "All of these are r²SCAN+rVV10's, unless a key names another method. An atom's number is its place in the cell, and a bonded neighbour is any atom within about 1.3 times the sum of the covalent radii, which at a saddle can be a mere contact. A slab's gap and edges are those of the whole thin slab at its k-points, surface states and underside included, so they aren't the material's own. Those points omit Γ, so they can overstate even the slab's gap, and serve only to compare states. The dipole is the whole cell's, and is positive where its positive end is on top.", "each": [{"state": "Ge in an adatom's place", "formula": "In₆₂B₃GeN₆₀H₉F₉", "forms_relaxed_by_dft": 1, "bonded_neighbours_Å": {"Ge143": "In4 2.64, In6 2.64, In1 2.64"}, "bader_charges_e": {"Ge143": -0.23}, "gap_eV": {"r²SCAN+rVV10": 0.0, "HSE06-D3(BJ)": 0.0}, "dipole_e_Å": 1.62, "positions_Å": "In1 4.08 -0.01 20.19; In4 7.16 1.77 20.18; In6 4.08 3.55 20.18; Ge143 5.11 1.77 21.84"}, {"state": "Ge in the top atomic layer (a site that bears an adatom)", "formula": "In₆₂B₃GeN₆₀H₉F₉", "forms_relaxed_by_dft": 2, "bonded_neighbours_Å": {"Ge6": "N16 1.92, N17 1.95, N20 1.95, In143 2.73"}, "bader_charges_e": {"Ge6": 1.25}, "gap_eV": {"r²SCAN+rVV10": 0.0, "HSE06-D3(BJ)": 0.0}, "dipole_e_Å": 1.64, "positions_Å": "Ge6 4.11 3.50 20.08; N16 4.99 1.98 19.32; N17 2.27 3.57 19.44; N20 4.97 5.13 19.45; In143 5.00 1.95 22.14"}, {"state": "Ge in the top atomic layer (a threefold site)", "formula": "In₆₂B₃GeN₆₀H₉F₉", "forms_relaxed_by_dft": 1, "bonded_neighbours_Å": {"Ge3": "N15 1.83, N13 1.83, N17 1.83"}, "bader_charges_e": {"Ge3": 1.83}, "gap_eV": {"r²SCAN+rVV10": 0.0, "HSE06-D3(BJ)": 0.0}, "dipole_e_Å": 1.6, "positions_Å": "Ge3 1.02 1.77 19.57; N13 1.93 0.19 19.44; N15 -0.80 1.77 19.44; N17 1.93 3.35 19.43"}, {"state": "Ge in the third atomic layer", "formula": "In₆₂B₃GeN₆₀H₉F₉", "forms_relaxed_by_dft": 4, "bonded_neighbours_Å": {"Ge28": "N16 1.83, N42 1.93, N40 1.93, N37 1.93"}, "bader_charges_e": {"Ge28": 2.02}, "gap_eV": {"r²SCAN+rVV10": 0.0, "HSE06-D3(BJ)": 0.0}, "dipole_e_Å": 1.61, "positions_Å": "N16 5.11 1.77 19.09; Ge28 5.11 1.77 17.26; N37 4.20 0.20 16.60; N40 6.91 1.77 16.60; N42 4.20 3.34 16.60"}, {"state": "Ge in the fifth atomic layer", "formula": "In₆₂B₃GeN₆₀H₉F₉", "forms_relaxed_by_dft": 4, "bonded_neighbours_Å": {"Ge54": "N42 1.89, N64 1.91, N65 1.91, N68 1.91"}, "bader_charges_e": {"Ge54": 2.02}, "gap_eV": {"r²SCAN+rVV10": 0.0, "HSE06-D3(BJ)": 0.0}, "dipole_e_Å": 1.39, "positions_Å": "N42 4.09 3.53 16.28; Ge54 4.09 3.54 14.39; N64 4.99 1.97 13.76; N65 2.28 3.53 13.77; N68 5.00 5.10 13.77"}]}, "run_times": ["r²SCAN+rVV10 relaxation in our DFT code, with the learned potential PET-MAD choosing the steps, 12 runs (144 atoms): 994 to 6,999 s each on 32 vCPUs (AMD EPYC, Intel Xeon).", "r²SCAN+rVV10 single point in our DFT code, with a search for lower electronic states, 12 runs (144 atoms): 194 to 630 s each on 32 vCPUs (AMD EPYC, AMD EPYC 9755, Intel Xeon).", "rev-vdW-DF2 single point in our DFT code, with a search for lower electronic states, 5 runs (144 atoms): 114 to 178 s each on 32 vCPUs (AMD EPYC).", "RPBE single point in our DFT code, with a search for lower electronic states, 5 runs (144 atoms): 135 to 193 s each on 32 vCPUs (AMD EPYC, Intel Xeon).", "HSE06-D3(BJ) single point in our DFT code, with a search for lower electronic states, 5 runs (144 atoms): 736 to 2,576 s each on 32 vCPUs (AMD EPYC, Intel Xeon)."]}